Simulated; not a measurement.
{"step": "chain-C6* → CCCCC* + C*", "abbreviations": {"chain-C6": "a chain of bare carbon atoms, C6"}, "face": "NiAl(110)", "about": "Part of a survey of atoms and small clusters of C, B, Si and P, some with N or O, which a precursor or co-reactant might leave in the thermal atomic layer deposition of NiAl on itself. The slab was cut from the crystal at rev-vdW-DF2's lattice (a = 2.881 Å), and is 6.2 Å thick, with its lowest 50% of atoms held and Al and Ni outermost. In rev-vdW-DF2 it had the lowest surface energy of 8 endings of 5 low-index faces that aren't polar, each in its smallest cell, at chemical potentials midway between those of the film's equilibria with its two neighbouring solids. In rev-vdW-DF2's tests of this slab with Cl, CO and an adatom, a finer k-mesh than the energies' moved an energy of adsorption by up to 0.02 eV (1.2%), a wider cell (where the site was the same) by 0.01 eV (1.1%), and more held layers by 0.04 eV (2.9%), where the percentages are of those energies' mean size.", "method": "Plane-wave PAW DFT in our DFT code. rev-vdW-DF2 made the structures and vibrations, from starts that learned potentials proposed, and r²SCAN+rVV10, optB88-vdW and RPBE are single points on those structures. optB88-vdW is close kin to rev-vdW-DF2, so their agreement shows little, and RPBE has no dispersion, so it binds large fragments too weakly. A star marks what is adsorbed. Each fragment is alone in its cell on a clean face, where a film that grows is crowded and rough. Energies are electronic, with no zero-point energy unless they say so. The slab is Al32Ni32, with its lowest 32 atoms held, in a cell of 0.94 nm² by 22.5 Å, with a dipole correction. Its k-mesh is 2×2 shifted for structures and 3×3 for energies, which are extrapolated from a Gaussian smearing of 0.2 eV. Each energy had a search for lower electronic states. rev-vdW-DF2's also tested for a magnet, and the other methods have spin only where it found one. Wavenumbers are with the slab held still, so by the reduced mass the stretch of a bond to one of its atoms is too low, by up to about half where that atom is much the lighter. Reactants and products are each at their lowest found, and apart, from runs that aren't among those timed here. Atoms count as bonded within 1.22 times the sum of their covalent radii plus 0.1 Å, and hollows of different stacking aren't told apart.", "search": "The learned potential PET-MAD began 18 scans and 40 guesses with the bonds half made, and refined the lowest, which it also tried at 24 other places. Another learned potential climbed from 32 copies of the lowest tops. DFT tried 3 of the lowest paths, and a lower one may exist. Moves between sites and conformers are taken to be faster than the step. One calculator jumped between all these structures, which is the likely cause of any warning on its trajectory's energy.", "known_errors": ["Against 15 barriers of small molecules on Ru, Rh, Ir and NiAl, derived from measurements (three are those of functionals that match molecular beams, one of them RPBE), the mean absolute error was 0.41 eV (46% of the mean size) in rev-vdW-DF2, 0.50 (55%) in r²SCAN+rVV10, 0.35 (39%) in optB88-vdW and 0.16 (18%) in RPBE. On average rev-vdW-DF2 put the 7 from the gas 0.56 eV (77%) too low, the 5 splittings on the surface 0.29 eV (31%) too low and the 3 recombinations 0.28 eV (22%) too high. In rev-vdW-DF2, 29 differences between them of over 0.2 eV (0.87 on average) were 58% off, and 86% had the right sign. So rev-vdW-DF2 missed our pass mark (0.2 eV and 25%, with differences under 50% off and 85% right in sign). RPBE met it. Trends between faces are barely tested. No measured case had a halogen, a precursor or a large ligand, or was on Mo or a silicide.", "No measured case had B, Si, P, a bare cluster or a C–C scission, and the error in an energy of formation grows with each atom.", "A random 162 steps were searched again on PET-MAD alone, about three times as hard and from another seed. In rev-vdW-DF2 its top was over 0.1 eV lower (about 14% of a typical barrier) in 24, and that much higher in 11. Only 10 of the lower ones were converged saddles that lead to the products, and those were at most 0.5 eV lower.", "As a test of the program alone, VASP made r²SCAN+rVV10 single points on the same structures for 1099 steps of smaller fragments without spin. Its barriers differed from our DFT code's by a mean 0.004 eV (0.6% of their mean size), and by at most 0.03."], "outcome": "The top is a saddle that was converged on DFT's forces, with a negative curvature along its mode. DFT relaxations from its two sides gave the structures before and after it. Those could stop at 0.05 eV/Å, so either may be a shelf and no true minimum.", "top_above_the_reactants_eV": {"rev-vdW-DF2": 1.46, "r²SCAN+rVV10": 1.45, "optB88-vdW": 1.44, "RPBE": 1.62, "range": "0.18 eV, 12% of their mean size (0.02 eV without RPBE)"}, "reaction_energy_eV": {"rev-vdW-DF2": 0.03, "r²SCAN+rVV10": -0.16, "optB88-vdW": 0.1, "RPBE": 0.3, "range": "0.46 eV, 312% of their mean size (0.26 eV without RPBE)", "signs": "differ"}, "rates": {"about": "By transition-state theory, at kT/h over the highest in free energy of the top and the two sides, with no tunnelling, diffusion or count of equivalent paths. Where two fragments meet, a constant is per site, and is to be multiplied by both coverages. The adsorbate's atoms vibrate harmonically on a rigid slab, with imaginary modes and those under 50 cm⁻¹ raised to that, which understates the entropy of what is loosely bound.", "°C": [200, 300, 400], "forward": {"rev-vdW-DF2_zero_point_change_to_the_top_eV": -0.03, "rev-vdW-DF2_prefactor_over_the_top_at_300_°C_per_s": "8.9e+11", "log10_rate_constant_per_s": {"rev-vdW-DF2": [-3.3, -0.6, 1.2], "r²SCAN+rVV10": [-3.2, -0.6, 1.3], "optB88-vdW": [-3.0, -0.4, 1.4], "RPBE": [-5.0, -2.1, 0.0], "range": [2.0, 1.7, 1.4], "range_without_RPBE": [0.3, 0.2, 0.2]}}, "backward": {"rev-vdW-DF2_zero_point_change_to_the_top_eV": 0.0, "rev-vdW-DF2_prefactor_over_the_top_at_300_°C_per_s": "5.8e+12", "log10_rate_constant_per_s": {"rev-vdW-DF2": [-2.5, 0.2, 2.1], "r²SCAN+rVV10": [-4.5, -1.4, 0.7], "optB88-vdW": [-1.5, 1.0, 2.7], "RPBE": [-1.4, 1.1, 2.9], "range": [3.1, 2.5, 2.2], "range_without_RPBE": [3.0, 2.4, 2.0]}}}, "in_rev-vdW-DF2": {"apart": {"chain-C6*": "C to 1 Al and 2 Ni (×2); C to 1 Ni (×2)", "C*": "C to 3 Al and 2 Ni", "CCCCC*": "C to 2 Al and 2 Ni (×2); C to 1 Al and 1 Ni (×2)"}, "along_the_path": {"before": {"eV_against_the_top_on_the_structures_mesh": -1.5, "parting_C5–C6_Å": 1.31, "bonded": "C to 1 Al and 2 Ni (×2); C to 1 Ni (×2)"}, "top": {"eV_against_the_top_on_the_structures_mesh": 0.0, "parting_C5–C6_Å": 2.07, "bonded": "C to 1 Al and 2 Ni; C to 1 Ni; C to 1 Al; C to 2 Al and 1 Ni; C to 3 Al and 2 Ni"}, "after": {"eV_against_the_top_on_the_structures_mesh": -0.64, "parting_C5–C6_Å": 3.34, "bonded": "C to 1 Al and 2 Ni; C to 1 Al (×2); C to 2 Al and 1 Ni; C to 3 Al and 2 Ni"}}, "at_the_top": {"bonds_to_the_slab_Å": {"C1–Ni(s)": [1.9, 2.08], "C1–Al(s)": [2.12], "C2–Ni(s)": [2.31], "C4–Al(s)": [2.52], "C5–Al(s)": [1.98, 2.23], "C5–Ni(s)": [2.08], "C6–Ni(s)": [1.82, 1.84], "C6–Al(s)": [2.03, 2.19, 2.48]}, "own_bonds_Å": {"C1–C2": 1.3, "C2–C3": 1.33, "C3–C4": 1.29, "C4–C5": 1.33}, "bader_charge_e": -3.51, "bader_charges_e": {"C1": -0.72, "C2": -0.3, "C3": 0.1, "C4": -0.3, "C5": -0.87, "C6": -1.42}, "work_function_eV": {"clean": 4.89, "with_it": 5.16}, "d_band_centre_of_the_bonded_atoms_when_clean_eV": -1.53, "largest_move_of_a_slab_atom_Å": 0.37, "wavenumbers_cm-1": "287i 115 223 242 257 301 337 350 383 413 428 450 471 685 964 1311 1717 1794", "structure_Å": "C1 0.00 0.00 1.23; C2 0.52 0.94 1.98; C3 1.00 2.00 2.62; C4 1.48 3.10 2.15; C5 1.86 4.10 1.35; C6 3.72 4.39 0.49; Al(s) -1.43 1.03 0.04; Ni(s) 1.24 0.83 -0.22; Ni(s) -0.45 -1.35 -0.02; Al(s) 0.29 3.38 -0.06; Al(s) 1.98 5.70 0.19; Ni(s) 2.75 2.97 -0.15; Al(s) 3.62 4.50 -1.98; Al(s) 5.37 3.28 0.09; Ni(s) 4.60 5.90 -0.02"}}, "run_times": ["a search for a fragment's poses with the learned potential PET-MAD (70 atoms): 720 s on 16 vCPUs (Intel Xeon).", "a search for a step's saddles with the learned potential PET-MAD (70 atoms): 268 s on 16 vCPUs (AMD EPYC).", "rev-vdW-DF2 search for a saddle and its ends in our DFT code, with the learned potential PET-MAD choosing the steps, 2 runs (70 atoms): 486 to 1,312 s each on 16 vCPUs (AMD EPYC, Intel Xeon).", "rev-vdW-DF2 relaxation of a slab in our DFT code (64 atoms): 23 s on 16 vCPUs (AMD EPYC).", "rev-vdW-DF2 single point on a slab in our DFT code, with a search for lower electronic states, 3 runs (64 to 70 atoms): 11 to 179 s each on 16 vCPUs (AMD EPYC).", "r²SCAN+rVV10 single point on a slab in our DFT code, with a search for lower electronic states, 2 runs (64 to 70 atoms): 71 to 73 s each on 16 vCPUs (AMD EPYC).", "optB88-vdW single point on a slab in our DFT code, with a search for lower electronic states, 2 runs (64 to 70 atoms): 18 to 90 s each on 16 vCPUs (AMD EPYC, Intel Xeon).", "RPBE single point on a slab in our DFT code, with a search for lower electronic states, 2 runs (64 to 70 atoms): 17 to 70 s each on 16 vCPUs (AMD EPYC, Intel Xeon).", "searches for saddles and their ends with a learned potential, and not DFT (70 atoms): 16 s on one shared H100.", "rev-vdW-DF2 force constants of an adsorbate by finite differences in our DFT code (70 atoms): 1,174 s on 16 vCPUs (Intel Xeon)."]}